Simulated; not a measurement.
{"subject": "Diffusion of one Zn adatom on one layer of pseudomorphic Zn on Cu(100)", "series": ["Adatoms on one layer of pseudomorphic Zn on Cu(100), in which the adatom changes", "Zn adatoms on Cu(100), with a pseudomorphic cap beneath them, in which the cap changes"], "substrate": "The cell has Cu₆₄Zn₁₆ and one adatom, in 10.07 × 10.07 Å at 90°, and is 22.6 Å high. It was cut from the fcc crystal (a = 3.561 Å in r²SCAN+rVV10), with close-packed rows along x, and its lowest 32 atoms are held. The added element's arrangement is a chosen model, begun on the sites that continue the metal's own stacking, and wasn't compared with others, such as mixed, clustered or misfitted ones. The clean slab was relaxed in each semilocal method, also from one random shake, which found nothing lower by over 0.02 eV. No other reconstruction was tried, whatever the real face does.", "method": {"r²SCAN+rVV10": "Plane-wave PAW in the DFT code, with a cutoff of 450 eV (the middle of a smooth one), 3 × 3 k-points centred on Γ, Gaussian smearing of 0.15 eV extrapolated to zero, and a dipole correction. Sites and saddles were run without spin, unless a test of each found a lower magnetic state. Each site and saddle is converged to 0.03 eV/Å on DFT's own forces, and each saddle's DFT curvature along its path is negative or nearly zero, unless a doubt says otherwise. Forces had an SCF tolerance of 1e-6 eV an atom, which is looser than the default. Each energy had the default, and the program's search for lower electronic states.", "PBEsol": "Converged in the same way at its own lattice constant (+0.1%), with a cutoff of 420 eV. Its points began at r²SCAN+rVV10's, and it had no search of its own for other sites or paths.", "RPBE": "Converged in the same way at its own lattice constant (+3.2%), with a cutoff of 420 eV. r²SCAN+rVV10's points didn't give its barriers, so it had a search of its own, from those paths.", "search": "The learned potential PET-MAD-S v1.6.0, corrected to this case's 22 r²SCAN+rVV10 points, proposed the structures. From 5 unlike places it found 1 site and traced 1 path between sites, and 2 exchanges with one surface atom, of which DFT followed the lowest if it came within about 0.6 eV of the hops. Every energy here is DFT's, but which sites a saddle joins, and the stability of each point in other directions, rest on that corrected potential.", "left_out": "The energies have no zero-point or thermal part, and no spin–orbit coupling. The cell is neutral, and the surface has no defects but those named."}, "known_errors": ["No measurement on a strained, capped, alloyed or partly covered metal was compared. Against 87 measured barriers on flat faces, mostly of metals, r²SCAN+rVV10's median error is 26% (0.08 eV), more often too high than too low, which misses our mark of 20%. Between cases that share an adatom or a substrate and differ by over 0.1 eV, it has the right order in 169 of 186 pairs, with a mean error of 47% of the mean difference. The measurements have errors too, and those of different laboratories sometimes differ severalfold. On the 67 that all three have, the median errors are 25% in r²SCAN+rVV10, 26% in PBEsol and 19% in RPBE.", "Against 26 measured adsorption energies of metal atoms, nearly all on metals, r²SCAN+rVV10's median error is 26% (0.53 eV; always guessing the measured median gives 15%), and it binds too strongly in 21. That misses our mark of 10%.", "A harder search from other starts, begun on another potential, was made for 24 random cases of this sort. It changed none of 31 barriers by over 0.03 eV, and 2 more had a value in only one of the searches. Rearranged structures are only met by chance, and it met one over 0.1 eV below the usual search's lowest in 1 of those cases. In one its lowest site was 1.6 eV (20%) higher.", "In 15 random cases on flat metals, two more layers with a finer k-mesh and more vacuum changed barriers by a mean of 0.01 eV (2% of their mean size) and at most 0.03 eV, and adsorption energies by a mean of 0.04 eV (1% or less of their mean size) and at most 0.14 eV. In 1 case the larger cell gave no barrier. In one more the two cells' lowest sites were unlike structures, 2.8 eV apart.", "In 11 random cases on flat metals, a wider cell changed barriers by a mean of 0.01 eV (3% of their mean size) and at most 0.07 eV, and adsorption energies by a mean of 0.04 eV (1% of their mean size) and at most 0.11 eV. In one more the two cells' lowest sites were unlike structures, 1.1 eV apart."], "meanings": "An adsorption energy is from the clean slab and the free atom, and is negative where the atom binds. A barrier for hopping is the highest saddle on the lowest route that was found from the adatom's lowest site to a copy of it, less that site's energy. A structure counts as rearranged, and not as a site, if an atom of the slab has left its place, or if the adatom lies over 2 Å below where it would touch the slab from above (by covalent radii).", "energies_eV": {"barrier for hopping, in the easiest direction": {"r²SCAN+rVV10": 0.254, "PBEsol": 0.242, "RPBE": 0.102}, "adsorption energy": {"r²SCAN+rVV10": -1.046, "PBEsol": -0.978, "RPBE": -0.295}}, "not_found": ["The barrier for exchange with a surface atom isn't given in r²SCAN+rVV10 and PBEsol, as r²SCAN+rVV10's lowest route slides a whole endless row of the surface, which only so small a cell allows. That route's top lies 0.11 and 0.16 eV above the site.", "The barrier for exchange with a surface atom isn't given in RPBE, as a structure that it uses has a whole endless row of the surface slid along, which only so small a cell allows."], "agreement_between_methods": ["The barrier for hopping spans 0.152 eV among these 3 methods, or 76% of their mean size.", "The adsorption energy spans 0.751 eV among these 3 methods, or 97% of their mean size.", "They agree on the sign of each energy that more than one of them gives."], "rates_per_second": {"about": "At 25, 100, 250 and 400 °C, for crossing one copy of that saddle from the site that its barrier counts from, by transition-state theory with no tunnelling or recrossing. Every method takes r²SCAN+rVV10's prefactors, which treat the adatom alone, on a held slab, as a quantum harmonic oscillator. The prefactors haven't been checked against measurements, and an error of 0.1 eV in a barrier changes a rate 49-fold at 25 °C and 5.6-fold at 400 °C.", "hopping, in the easiest direction": {"prefactor": "4.0e12, 4.0e12, 4.0e12, 4.0e12 (from vibrations of 2.7, 2.7 and 3.8 THz at the site, and 2.0 and 3.5 THz across the saddle)", "note": "The barrier is under 3 kT from 250 °C in RPBE. The motion is then no longer by separate hops, and the rate is only a scale.", "r²SCAN+rVV10": "2.1e8, 1.5e9, 1.4e10, 5.0e10", "PBEsol": "3.3e8, 2.2e9, 1.9e10, 6.2e10", "RPBE": "7.6e10, 1.7e11, 4.2e11, 6.9e11", "fastest_over_slowest": "3.7e2, 1.1e2, 29, 14"}}, "routes_in_r²SCAN+rVV10": {"barrier for hopping, in the easiest direction": "Routes of this height span the whole plane. On the corrected potential one of them has 1 move, of 2.5 Å, and advances by (2.5, 0.0) Å."}, "sites_and_saddles_in_r²SCAN+rVV10": {"lowest site": {"place": "a fourfold hollow", "nearest_neighbours_A": "4 Zn at 2.54", "height_over_the_clean_slab's_outermost_atom_A": 1.78, "most_displaced_atom_of_the_slab": "Zn, by 0.07 Å", "adatom's_Bader_charge_e": 0.03, "adatom's_Hirshfeld_moment_muB": 0.0, "change_in_the_work_function_eV": -0.15, "atoms_around_the_adatom_A": "Zn 0.00 0.00 0.00; Zn -1.30 1.30 -1.75; Zn 1.30 1.30 -1.75; Zn 1.30 -1.30 -1.75; Zn -1.30 -1.30 -1.75; Cu 0.00 0.00 -3.63"}, "saddle of the hop": {"energy_over_the_lowest_site_eV": 0.254, "place": "a bridge", "nearest_neighbours_A": "2 Zn at 2.50", "height_over_the_clean_slab's_outermost_atom_A": 2.11, "most_displaced_atom_of_the_slab": "Zn, by 0.06 Å", "adatom's_Bader_charge_e": 0.07, "adatom's_Hirshfeld_moment_muB": 0.0, "change_in_the_work_function_eV": -0.2, "adatom's_rough_share_of_the_motion_along_the_path": 0.97, "atoms_around_the_adatom_A": "Zn 0.00 0.00 0.00; Zn 1.32 0.00 -2.13; Zn -1.32 0.00 -2.13; Zn 1.26 2.53 -2.11; Zn 1.26 -2.53 -2.11; Zn -1.27 -2.53 -2.11; Zn -1.27 2.53 -2.11; Cu 0.00 -1.25 -3.95; Cu 0.00 1.25 -3.95"}, "saddle of the exchange, whose barrier isn't given": {"nearest_neighbours_A": "1 Zn at 2.39, 1 Zn at 2.42, 1 Zn at 2.57", "height_over_the_clean_slab's_outermost_atom_A": 1.89, "most_displaced_atom_of_the_slab": "Zn, by 1.56 Å, with its neighbours 1 Zn at 2.39, 1 Zn at 2.46, 1 Zn at 2.48, 1 Zn at 2.51, 1 Zn at 2.57, 1 Cu at 2.82 Å", "adatom's_Bader_charge_e": 0.04, "adatom's_Hirshfeld_moment_muB": 0.0, "change_in_the_work_function_eV": -0.2, "adatom's_rough_share_of_the_motion_along_the_path": 0.06, "atoms_around_the_adatom_A": "Zn 0.00 0.00 0.00; Zn -2.13 -0.41 -1.01; Zn 1.00 1.02 -1.96; Zn 0.81 -1.57 -1.87; Zn -1.52 2.02 -1.54; Zn -1.58 -2.80 -1.56; Cu -0.34 -0.28 -3.72; Zn 0.78 3.50 -1.88; Zn 3.54 0.96 -1.91"}}, "in_the_other_searches": {"RPBE": {"lowest site": {"place": "a fourfold hollow", "nearest_neighbours_A": "4 Zn at 2.69", "size_of_the_adatom's_moment_muB": 0.0}, "saddle of the easiest hop": {"place": "a bridge", "nearest_neighbours_A": "1 Zn at 2.69, 1 Zn at 2.70", "size_of_the_adatom's_moment_muB": 0.0}}}, "clean_surface": {"work_function_eV": {"r²SCAN+rVV10": 4.53, "PBEsol": 4.48, "RPBE": 4.19}, "top_layer's_d_band_centre_from_the_Fermi_level_eV": {"r²SCAN+rVV10": {"Zn": -7.67}}}, "free_atom": {"moment_muB": {"r²SCAN+rVV10": 0.0, "PBEsol": 0.0, "RPBE": 0.0}}, "run_times": ["r²SCAN+rVV10 relaxation of a bulk metal in the DFT code (1 atoms): 8 s on 8 vCPUs (AMD EPYC).", "r²SCAN+rVV10 relaxation of a clean slab (80 atoms): 408 s on 16 vCPUs (AMD EPYC).", "search for sites and paths on the learned potential PET-MAD-S v1.6.0 (81 atoms): 406 s on 8 vCPUs (AMD EPYC).", "r²SCAN+rVV10 single points that steer the search in the DFT code, 4 runs (81 atoms): 46 to 540 s each on 16 vCPUs (Intel Xeon, Intel Xeon Platinum 8488C).", "search for sites and paths on the learned potential PET-MAD-S v1.6.0, corrected to the DFT points so far, 14 runs (81 atoms): 170 to 1,040 s each on 8 vCPUs (AMD EPYC, Intel Xeon).", "r²SCAN+rVV10 points that settle a minimum, and its search for lower states, in the DFT code (81 atoms): 699 s on 16 vCPUs (Intel Xeon 6975P-C).", "r²SCAN+rVV10 points that settle a saddle, and its search for lower states, in the DFT code, 4 runs (81 atoms): 502 to 805 s each on 16 vCPUs (AMD EPYC, Intel Xeon, Intel Xeon 6975P-C).", "r²SCAN+rVV10 single point of a clean slab, with the search for lower states, in the DFT code (80 atoms): 355 s on 16 vCPUs (AMD EPYC).", "r²SCAN+rVV10 states of a free atom in the DFT code (1 atoms): 23 s on 8 vCPUs (AMD EPYC).", "r²SCAN+rVV10 single points for the adatom's vibrations in the DFT code, 2 runs (81 atoms): 380 to 722 s each on 16 vCPUs (Intel Xeon, Intel Xeon 6975P-C).", "PBEsol relaxation of a bulk metal in the DFT code (1 atoms): 7 s on 8 vCPUs (AMD EPYC).", "PBEsol relaxation of a clean slab, 2 runs (80 atoms): 11 to 206 s each on 16 vCPUs (AMD EPYC).", "PBEsol single point of a clean slab, with the search for lower states, in the DFT code (80 atoms): 316 s on 16 vCPUs (AMD EPYC).", "PBEsol states of a free atom in the DFT code (1 atoms): 11 s on 8 vCPUs (AMD EPYC).", "PBEsol points that settle a minimum, and its search for lower states, in the DFT code (81 atoms): 294 s on 16 vCPUs (AMD EPYC).", "PBEsol points that settle a saddle, and its search for lower states, in the DFT code, 2 runs (81 atoms): 257 to 271 s each on 16 vCPUs (AMD EPYC).", "RPBE relaxation of a bulk metal in the DFT code (1 atoms): 6 s on 8 vCPUs (AMD EPYC).", "RPBE relaxation of a clean slab, 2 runs (80 atoms): 18 to 204 s each on 16 vCPUs (AMD EPYC).", "RPBE single point of a clean slab, with the search for lower states, in the DFT code (80 atoms): 328 s on 16 vCPUs (AMD EPYC).", "RPBE states of a free atom in the DFT code (1 atoms): 7 s on 8 vCPUs (AMD EPYC).", "RPBE points that settle a minimum, and its search for lower states, in the DFT code (81 atoms): 391 s on 16 vCPUs (Intel Xeon 6975P-C).", "RPBE points that settle a saddle, and its search for lower states, in the DFT code, 4 runs (81 atoms): 290 to 581 s each on 16 vCPUs (AMD EPYC, Intel Xeon 6975P-C).", "RPBE single points that steer the search in the DFT code, 4 runs (81 atoms): 44 to 268 s each on 16 vCPUs (AMD EPYC, AMD EPYC 9755, Intel Xeon).", "PBEsol points that settle a saddle, and its search for lower states, in the DFT code (81 atoms): 36 s on one H100.", "RPBE points that settle a saddle, and its search for lower states, in the DFT code (81 atoms): 54 s on one H100.", "RPBE single points that steer the search in the DFT code (81 atoms): 23 s on one H100."]}